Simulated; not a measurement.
{"formula": "MgO", "space_group": "Fm-3m", "property": "the optical frequencies, with the atoms that move in each", "method": {"name": "lattice dynamics at Γ, starting from the crystal as relaxed in HSEsol", "program": "our DFT code", "run_in": "HSEsol", "as_run": ["Our DFT code calculated the vibrations at Γ by perturbation theory in HSEsol, for the relaxed crystal."], "in_general": "The harmonic frequencies at the zone centre of the primitive cell are calculated in the ground state's own method and magnetic order, for a metal or an insulator. They leave out the longitudinal shift, anharmonicity and the rest of the zone, so they can't show that a crystal is stable. Against 15 or more crystals' measurements, r²SCAN's and HSE06's highest frequency was typically 2 or 3% off, more if soft. Our DFT code gives the force constants, or VASP the forces on displaced atoms, from which our own scripts take them. The scripts impose the crystal's symmetry and the acoustic sum rule, and find the modes."}, "notes": ["Our DFT code calculated the vibrations at Γ by perturbation theory in HSEsol, for the relaxed crystal."], "values": {"lowest_optical_vibration_at_Γ_in_cm⁻¹": 409, "highest_vibration_at_Γ_without_the_longitudinal_shift_in_cm⁻¹": 409}, "structure": {"cell": {"a": 4.174}, "sites": [["Mg", "4a", 0, 0, 0], ["O", "4b", 0.5, 0.5, 0.5]], "relaxed_in": "HSEsol", "starting_structure": "a measured one from the Crystallography Open Database"}, "notes_on_the_results": {"notes": ["Optical vibrations at Γ in cm⁻¹: 409 (×3). Its kinetic energy is 60% O and 40% Mg. In a polar crystal these are the transverse frequencies.", "Each element's frequency in cm⁻¹, if one of its atoms moved in every primitive cell, all in step, with the other atoms held, as a root mean square over sites and directions: Mg 258 and O 317. That leaves out the forces between an atom and its own copies, the nearest 3.0 Å away, so an atom that moved alone could be far faster. The root mean square of all the frequencies at Γ, with the three acoustic ones as zero, is 289 cm⁻¹."]}, "run_times": {"this_calculation": ["Our DFT code, HSEsol DFPT Γ-point phonons with their ground state (2 atoms, 8×8×8 k-mesh): 8 s on 16 vCPUs (Intel Xeon)."]}}